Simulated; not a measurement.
{"material": "amorphous SiO₂/largely crystalline HfO₂ with an oxide layer of Ra, at 3.6×10¹⁴ cations/cm²", "family": "thinner and thicker dipole layers between amorphous silica and largely crystalline hafnia", "design": {"dopant": "Ra", "codopant": null, "share": 50, "cations": 4}, "added_cations_1e14_per_cm2": {"Ra": 3.63}, "method": "Learned potentials made this structure. NEP89 quenched the two films, and PET-MAD relaxed them, and then, with every mass set to 25 u, melted the middle of the stack at 5000 K, held it at 3200 K for 4.5 ps, cooled it to 1400 K in 9 ps and then to 100 K, and relaxed it. r²SCAN at 500 eV (PAW, Γ point, dipole correction) then relaxed it for up to 12 steps, towards 0.12 eV/Å. Atoms tagged 0 stayed where the potentials put them, and those tagged 2 moved as one body. The undoped stacks' and crystalline oxides' values were calculated beforehand in the DFT code, with the same PAW files. A threshold shift is the vacuum step of a blank, which is the same stack with a layer of HfO₂, less this stack's. The blank's layer has as many cations as this one. What HSE06 adds to the blank is taken from a blank with eight. No cell was tested for whether bonds still join the silica to the hafnia.", "check_against_measurements": "At this dose the method failed its check. With La, Al and Y, mean shifts from the blank were 0.165 V off, where predicting no shift gives 0.166, though the three came out in the measured order. From the stack with no layer, which wasn't the check's zero, they were 0.05 V off. The measured values were interpolated or scaled from other doses, and the other elements and quantities are unchecked at this one. No measured shift was compared for Ra.", "limits": "There is no silicon channel, gate metal or fixed charge, and the layer was put at the interface by hand. The potentials have no explicit long-range electrostatics. PET-MAD's energies favour large dipoles more than r²SCAN's do, so it probably exaggerates differences between layers. The slab's free faces can set its gap. The melt's height is fixed by an assumed volume for each oxide, which the added thickness mostly repeats.", "note": "This is one small glass. Its step scatters from glass to glass by 0.6 to 1.2 V, depending on the layer, so only the mean of many is a prediction. A state's shares are as the DFT code divides it among the atoms, and another division would give other shares.", "zero_of_the_shifts": "The blank only adds HfO₂ to HfO₂, which should shift nothing, yet its vacuum step lies 0.21 ± 0.05 V from that of the stack with no layer, for an unknown cause. So the zero of these shifts is unsure by about that much, and those from the blank were mostly more negative than the measured ones.", "threshold_shift_of_all_cells_V": {"mean": -0.875, "standard_error": 0.082, "cells": 128, "mean_from_the_stack_with_no_layer": -0.662}, "r2SCAN": {"vacuum_step_hafnia_less_silica_eV": -0.186, "slab_gap_eV": 3.66, "highest_filled_state_shares": {"O": 0.92, "Si": 0.0, "Hf": 0.06, "Ra": 0.01}, "lowest_empty_state_shares": {"O": 0.7, "Si": 0.17, "Hf": 0.04, "Ra": 0.09}, "threshold_shift_V": -0.621, "largest_force_left_eV_per_angstrom": 0.084, "dopants": {"Ra": {"effective_coordination_number": 5.38, "oxygen_bond_angstrom": 2.801, "share_of_its_oxygens_on_Si": 0.35, "share_of_its_oxygens_on_Hf": 0.65}}, "Si_O_Si_bridges": 48, "oxygens_on_one_Si": 1, "O_O_bonds": 0}, "HSE06_on_that_structure": {"vacuum_step_hafnia_less_silica_eV": -0.316, "slab_gap_eV": 4.573}, "structure_from_the_learned_potentials": {"cell_angstrom": [10.5, 10.5, 28.0], "elements": "O Si Si O O Si Si O O Si O O Si O O O O O Si O O O O O O O O O Si O O Si O O O Si Si O O O Si O O O Si O O Si O O Si Si Si O Si O O O O Si O O Si Si Si O Si Si O O O O Hf Hf O Hf Hf O O O Hf Hf O O O O O O O O O O Hf O O O Hf Hf Hf O O O O O O Hf O Hf O O O O O O O O O Hf Hf Hf O O O Hf O O O Hf O O Hf Hf Hf O O Hf O O Hf O O Hf O Hf Ra Ra Ra O O O Ra O", "tags": "10001011111010010011000010101010111011110000100001011100011010100010011012111211221212221212222112122111222112121122222121111112121121222211112211111111", "positions_angstrom": [[10.183, 0.05, 9.799], [2.773, 7.508, 5.922], [5.548, 6.995, 6.726], [3.584, 1.217, 7.667], [2.654, 1.377, 10.278], [3.217, 6.475, 8.432], [10.394, 5.032, 10.434], [3.031, 2.924, 12.171], [4.437, 10.045, 9.687], [4.609, 9.674, 11.265], [8.267, 2.517, 9.074], [2.497, 7.604, 7.521], [2.438, 1.272, 12.061], [8.548, 8.969, 5.764], [0.393, 4.509, 6.5], [4.597, 8.06, 11.635], [6.854, 7.806, 7.238], [10.115, 5.268, 8.863], [3.871, 1.051, 9.264], [3.408, 10.343, 12.083], [9.142, 8.653, 8.334], [6.147, 5.694, 5.964], [2.276, 0.732, 5.534], [8.913, 0.657, 7.301], [1.365, 4.431, 10.786], [10.33, 0.14, 5.156], [0.701, 1.16, 11.908], [8.212, 4.478, 7.208], [10.176, 0.044, 11.415], [4.796, 1.503, 5.384], [9.197, 4.069, 11.011], [2.027, 4.667, 6.454], [2.996, 6.78, 9.971], [8.653, 0.145, 11.996], [5.145, 2.048, 9.619], [0.05, 9.358, 8.754], [5.312, 3.642, 9.368], [10.499, 9.052, 12.043], [6.048, 10.252, 11.836], [2.021, 7.632, 12.12], [6.69, 4.342, 6.665], [7.545, 0.778, 5.04], [4.416, 7.71, 5.77], [2.776, 3.269, 6.044], [7.295, 0.573, 11.204], [5.593, 3.934, 7.807], [2.401, 5.958, 5.486], [9.656, 5.201, 7.316], [9.346, 6.672, 6.705], [7.309, 2.179, 11.501], [8.824, 0.057, 5.769], [2.928, 4.222, 11.224], [0.666, 7.819, 11.221], [0.88, 8.319, 9.702], [1.202, 10.078, 5.862], [2.55, 5.073, 7.942], [4.798, 6.534, 8.086], [10.296, 6.462, 11.218], [3.943, 4.252, 9.96], [6.364, 1.635, 5.797], [6.602, 4.248, 10.181], [6.475, 1.238, 7.38], [7.884, 3.294, 10.449], [3.366, 1.736, 6.151], [7.773, 1.135, 8.363], [0.888, 9.844, 7.452], [3.385, 6.988, 11.506], [8.456, 7.984, 7.03], [6.737, 3.186, 5.552], [3.503, 5.497, 12.137], [7.401, 0.19, 9.634], [1.851, 8.677, 5.268], [4.454, 3.429, 18.845], [4.611, 2.21, 22.534], [6.348, 9.81, 19.243], [8.326, 3.496, 18.647], [1.163, 8.617, 18.806], [2.86, 1.062, 22.958], [2.885, 9.874, 19.35], [2.576, 1.915, 16.25], [2.858, 10.128, 21.43], [6.363, 10.126, 21.429], [9.863, 9.894, 19.265], [4.611, 3.463, 20.952], [6.182, 5.09, 15.382], [6.363, 8.753, 22.899], [9.861, 8.752, 22.91], [8.122, 8.715, 20.947], [6.313, 7.228, 19.057], [2.858, 6.314, 22.959], [8.506, 4.669, 17.097], [4.611, 0.739, 21.143], [9.858, 4.872, 21.435], [8.11, 5.991, 21.139], [6.362, 1.061, 22.957], [4.508, 9.821, 17.272], [7.989, 8.317, 18.814], [4.61, 7.461, 22.531], [2.864, 6.068, 17.626], [1.102, 8.715, 20.947], [8.113, 3.465, 20.95], [10.317, 2.345, 17.931], [8.064, 9.659, 17.257], [6.408, 4.308, 18.954], [1.11, 0.742, 21.142], [2.857, 4.874, 21.437], [4.609, 5.988, 21.144], [1.117, 3.573, 18.797], [2.878, 7.376, 19.136], [6.362, 3.503, 22.905], [1.446, 7.441, 17.045], [8.113, 0.742, 21.139], [1.112, 4.862, 17.185], [1.21, 10.171, 17.438], [1.109, 3.464, 20.955], [2.856, 8.754, 22.899], [6.36, 6.313, 22.958], [8.113, 2.209, 22.532], [6.36, 4.875, 21.434], [6.28, 5.752, 17.121], [4.612, 8.713, 20.947], [4.58, 7.082, 17.133], [2.832, 4.766, 19.301], [6.354, 0.412, 17.33], [9.952, 7.318, 15.238], [4.984, 1.839, 17.806], [9.938, 0.324, 15.512], [8.112, 7.461, 22.53], [9.882, 7.415, 18.635], [9.856, 3.501, 22.908], [9.692, 0.467, 17.474], [3.036, 0.748, 17.718], [1.107, 7.462, 22.531], [2.708, 2.244, 19.036], [9.857, 6.309, 22.959], [9.861, 10.123, 21.432], [9.86, 1.058, 22.96], [1.108, 5.989, 21.143], [4.661, 8.434, 18.822], [7.887, 1.674, 17.937], [4.283, 4.536, 17.22], [9.871, 6.337, 16.898], [2.86, 3.504, 22.91], [1.11, 2.208, 22.537], [1.586, 9.094, 14.823], [4.874, 2.769, 14.793], [0.574, 2.597, 14.805], [7.846, 7.125, 17.009], [2.318, 1.192, 13.71], [6.38, 0.601, 15.422], [7.854, 8.84, 14.682], [9.915, 4.549, 19.381]]}, "structure_after_r2SCAN": {"cell_angstrom": [10.5, 10.5, 28.0], "elements": "O Si Si O O Si Si O O Si O O Si O O O O O Si O O O O O O O O O Si O O Si O O O Si Si O O O Si O O O Si O O Si O O Si Si Si O Si O O O O Si O O Si Si Si O Si Si O O O O Hf Hf O Hf Hf O O O Hf Hf O O O O O O O O O O Hf O O O Hf Hf Hf O O O O O O Hf O Hf O O O O O O O O O Hf Hf Hf O O O Hf O O O Hf O O Hf Hf Hf O O Hf O O Hf O O Hf O Hf Ra Ra Ra O O O Ra O", "tags": "10001011111010010011000010101010111011110000100001011100011010100010011012111211221212221212222112122111222112121122222121111112121121222211112211111111", "positions_angstrom": [[10.19, 0.064, 9.773], [2.773, 7.508, 5.922], [5.548, 6.995, 6.726], [3.584, 1.217, 7.667], [2.642, 1.406, 10.249], [3.217, 6.475, 8.432], [10.398, 5.052, 10.437], [3.076, 2.962, 12.11], [4.442, 10.071, 9.675], [4.605, 9.709, 11.261], [8.269, 2.522, 9.053], [2.497, 7.604, 7.521], [2.453, 1.328, 12.056], [8.548, 8.969, 5.764], [0.393, 4.509, 6.5], [4.592, 8.092, 11.602], [6.854, 7.806, 7.238], [10.115, 5.268, 8.863], [3.869, 1.071, 9.269], [3.398, 10.38, 12.06], [9.142, 8.653, 8.334], [6.147, 5.694, 5.964], [2.276, 0.732, 5.534], [8.913, 0.657, 7.301], [1.381, 4.474, 10.759], [10.33, 0.14, 5.156], [0.725, 1.181, 11.873], [8.212, 4.478, 7.208], [10.195, 0.074, 11.397], [4.796, 1.503, 5.384], [9.205, 4.077, 10.99], [2.027, 4.667, 6.454], [2.992, 6.801, 9.958], [8.67, 0.187, 11.964], [5.14, 2.074, 9.619], [0.05, 9.358, 8.754], [5.32, 3.663, 9.375], [10.489, 9.079, 12.025], [6.055, 10.267, 11.812], [2.021, 7.656, 12.108], [6.69, 4.342, 6.665], [7.545, 0.778, 5.04], [4.416, 7.71, 5.77], [2.776, 3.269, 6.044], [7.299, 0.59, 11.196], [5.593, 3.934, 7.807], [2.401, 5.958, 5.486], [9.656, 5.201, 7.316], [9.346, 6.672, 6.705], [7.298, 2.197, 11.467], [8.824, 0.057, 5.769], [2.946, 4.263, 11.201], [0.66, 7.84, 11.232], [0.872, 8.314, 9.695], [1.202, 10.078, 5.862], [2.55, 5.073, 7.942], [4.798, 6.534, 8.086], [10.289, 6.477, 11.222], [3.964, 4.316, 9.933], [6.364, 1.635, 5.797], [6.622, 4.272, 10.156], [6.475, 1.238, 7.38], [7.894, 3.304, 10.433], [3.366, 1.736, 6.151], [7.773, 1.135, 8.363], [0.888, 9.844, 7.452], [3.383, 7.025, 11.494], [8.456, 7.984, 7.03], [6.737, 3.186, 5.552], [3.51, 5.534, 12.122], [7.404, 0.191, 9.622], [1.851, 8.677, 5.268], [4.654, 3.688, 18.75], [4.817, 2.474, 22.449], [6.536, 10.082, 19.17], [8.536, 3.74, 18.576], [1.35, 8.886, 18.722], [3.066, 1.326, 22.874], [3.087, 10.144, 19.272], [2.739, 2.186, 16.189], [3.064, 10.391, 21.346], [6.57, 10.39, 21.344], [10.058, 10.167, 19.194], [4.817, 3.727, 20.868], [6.374, 5.418, 15.289], [6.569, 9.017, 22.814], [10.067, 9.016, 22.826], [8.328, 8.979, 20.863], [6.508, 7.501, 19.01], [3.065, 6.578, 22.875], [8.679, 4.905, 17.026], [4.817, 1.002, 21.059], [10.064, 5.136, 21.35], [8.316, 6.255, 21.055], [6.568, 1.325, 22.872], [4.696, 10.076, 17.195], [8.18, 8.582, 18.734], [4.816, 7.724, 22.446], [3.06, 6.344, 17.566], [1.309, 8.978, 20.863], [8.319, 3.729, 20.866], [10.48, 2.608, 17.89], [8.237, 9.921, 17.184], [6.608, 4.552, 18.873], [1.316, 1.006, 21.057], [3.064, 5.138, 21.353], [4.816, 6.252, 21.06], [1.317, 3.827, 18.711], [3.072, 7.645, 19.076], [6.568, 3.766, 22.821], [1.622, 7.689, 16.999], [8.319, 1.005, 21.054], [1.316, 5.098, 17.097], [1.391, 10.434, 17.365], [1.316, 3.727, 20.87], [3.063, 9.018, 22.814], [6.567, 6.577, 22.873], [8.319, 2.472, 22.448], [6.567, 5.139, 21.35], [6.502, 6.006, 17.04], [4.818, 8.977, 20.863], [4.787, 7.333, 17.098], [3.032, 5.032, 19.219], [6.531, 0.675, 17.226], [10.15, 7.391, 15.149], [5.164, 2.105, 17.702], [10.065, 0.594, 15.458], [8.318, 7.724, 22.446], [10.079, 7.697, 18.577], [10.062, 3.764, 22.824], [9.851, 0.733, 17.404], [3.222, 1.01, 17.63], [1.313, 7.726, 22.447], [2.906, 2.506, 18.953], [10.064, 6.573, 22.875], [10.067, 10.386, 21.348], [10.067, 1.321, 22.875], [1.314, 6.253, 21.059], [4.859, 8.703, 18.75], [8.06, 1.939, 17.847], [4.465, 4.791, 17.132], [10.074, 6.555, 16.855], [3.067, 3.767, 22.825], [1.316, 2.472, 22.452], [1.682, 9.4, 14.77], [4.965, 3.069, 14.81], [0.705, 2.915, 14.814], [8.057, 7.376, 16.964], [2.347, 1.292, 13.683], [6.544, 0.881, 15.334], [8.114, 9.087, 14.639], [10.124, 4.828, 19.292]]}, "run_times": ["melt and quench of 2 cells with the learned potential PET-MAD, 64 runs (152 atoms): 1,861 to 4,522 s each on 4 vCPUs (AMD EPYC, Intel Xeon).", "r²SCAN relaxation, 128 runs (152 atoms): 225 to 1,373 s each on 16 vCPUs (AMD EPYC, Intel Xeon).", "HSE06 single point, 4 runs (152 atoms): 377 to 443 s each on 16 vCPUs (AMD EPYC)."]}